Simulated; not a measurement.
{"formula": "LiBa3Ru2O9", "space_group": "Cmcm", "property": "refractive index and optical absorption", "method": {"name": "r²SCAN by independent particles, moved to HSE06's gap, without excitons, local fields, phonons or spin–orbit coupling", "program": "dft", "known_error": "We have no test on magnets, and in our tests on 54 other crystals with direct gaps over 1.2 eV, it missed the refractive index measured below the gap by 3% on average."}, "notes": ["The onsets share the error of HSE06's gap. In our one test on a magnet of a 4d or 5d metal HSE06's gap was about 2 eV wider than the measured one, and in 44 magnetic insulators of 3d metals it missed by 0.7 eV on average.", "The remaining notes are on the crystal's structure and ground state.", "r²SCAN can choose the wrong magnetic order, or give one to a crystal that really has none."], "caution": "Some of these results are doubtful; see the notes after them.", "structure": {"cell": {"a": 5.774, "b": 10.067, "c": 14.117}, "sites": [["Li", "4a", 0, 0, 0], ["Ba", "4c", 0, 0.0129, 0.25], ["Ba", "8f", 0, 0.325, 0.5905], ["Ru", "8f", 0, 0.3452, 0.1514], ["O", "4c", 0, 0.4952, 0.25], ["O", "8f", 0, 0.1854, 0.083], ["O", "8g", 0.2212, 0.2692, 0.25], ["O", "16h", 0.2418, 0.4207, 0.0856]], "relaxed_in": "r²SCAN", "starting_structure": "a measured one from the Crystallography Open Database"}, "values": {"refractive_index_at_long_wavelengths": 3.12, "electronic_permittivity": 9.71, "refractive_index_at_589_nm": 3.36, "refractive_index_at_589_nm_by_polarisation": {"along a": 3.22, "along b": 2.93, "along c": 3.92}, "birefringence_at_long_wavelengths": 1.129, "birefringence_at_589_nm": 0.987, "abbe_number": null, "onset_of_direct_absorption_at_1_per_μm_eV": 0.76, "onset_above_band_gap_eV": 0.23, "onset_of_direct_absorption_at_10_per_μm_eV": 0.88, "direct_absorption_at_589_nm_per_μm": 16, "efficiency_of_an_ideal_solar_cell_0.5_μm_thick_by_direct_absorption_percent": 10.8}, "ground_state": {"method": "r²SCAN", "program": "dft", "energy_above_hull_meV_per_atom": 0, "magnetic_order": "antiferromagnetic", "kind_of_order_is_decided_in_this_method": false}, "notes_on_the_results": {"notes": ["Every transition is moved up by 0.52 eV, which makes the least direct gap 0.70 eV, as in HSE06. The band gap in HSE06 is 0.53 eV, and without phonons nothing is absorbed between the two.", "The transition across r²SCAN's least direct gap is forbidden or nearly so: its Kane energy 2|p|²/m is under 0.01 eV. The first transition at that point whose mean Kane energy is 1 eV or more lies 2.62 eV higher.", "The polarisations' onsets lie close together: their spread, from where one reaches 1 per μm to where all do, is 0.08 eV.", "Up to 8 eV, the mean ε₂, smoothed by 0.1 eV, has 5 peaks, of which the lowest in energy and the most prominent are 17 at 1.0 eV, 6.4 at 2.2 eV, 5.3 at 3.5 eV and 5.9 at 6.6 eV.", "Light of 589 nm lies above the direct gap, so the index there is the real part of a complex one, which we haven't tested and which can change fast with the wavelength. The mean index doesn't rise from 656 nm to 486, where it is 2.79 and 1.96, so it has no Abbe number.", "Sunlight (AM1.5G) offers 65.7 mA/cm² above the band gap of 0.53 eV, of which a film 500 nm thick on a mirror, with no reflection at its front, absorbs 45.0 by direct transitions. With only the radiative loss of a perfect absorber with that gap, a film's efficiency would be 10.8%. That is as uncertain as the absorption near the edge.", "The shift exceeds the gap that it corrects, so the strength of the absorption near the edge is uncertain. Where that absorption is strong, the index is uncertain too, even at long wavelengths. In a magnet one shift for all transitions is crude, and those within an ion's own shell, which colour many such crystals, are missing.", "HSE06 can hold up moments and open a false gap in a compound of a 4d or 5d metal that is really a metal, as many ruthenates and molybdates are.", "The remaining notes are on the crystal's structure and ground state.", "The crystal's relaxation began in space group P6_3/mmc with 30 atoms in the primitive cell, and didn't keep that symmetry.", "The magnetic order is undecided, since the states that were compared may fill their orbitals differently.", "Against the structure on which the magnetic orders were first compared, the lowest one's relaxation shifts atoms by up to 0.13 Å.", "Without a U, the gap in r²SCAN of a compound with moments on an open d shell can be several times too narrow.", "The ground state leaves out spin–orbit coupling, which is strong on Ru, and can change or remove the moments, and with them the order and any gap."]}, "run_times": {"this_property": ["HSE06 single point with band energies, 3 runs (60 atoms, 8 k-points, spin-polarised): from 68 s (bands at 6 k-points) to 1.7 min (bands at 4 k-points) on 32 vCPUs (AMD EPYC), summing to 4.3 min.", "PBEsol+U single point, 6 runs (60 atoms, 4 k-points, spin-polarised): 19 to 31 s each on 4 vCPUs (AMD EPYC), summing to 2.5 min.", "PBEsol+U search for the lowest filling of the orbitals (60 atoms, 4 k-points, spin-polarised, light settings): 3.2 min on 16 vCPUs (AMD EPYC).", "r²SCAN single point with independent-particle optics (60 atoms, 48 k-points, 24-point k-mesh for the optics, 514 bands, k·p interpolation between the k-points, spin-polarised): 4.5 min on 16 vCPUs (AMD EPYC).", "r²SCAN single point with independent-particle optics (60 atoms, 48 k-points, 1 k-point for the optics, 168 empty bands, spin-polarised): 2.6 min on 16 vCPUs (AMD EPYC).", "Together these used 5.2 vCPU-hours."]}}